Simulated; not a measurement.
{"formula": "Mg7Bi", "space_group": "Fm-3m", "property": "relaxed structure and formation energy", "method": {"name": "r²SCAN", "program": "our DFT code", "known_error": "On alloys and other crystals with few anions or none in our tests, it missed measured formation enthalpies by 0.05 eV per atom and volumes by 1.5% on average. Its competing phases and elements may have used any of our builds. Put on one zero, their energies agreed within 0.13 meV per atom in nine of ten, but about one magnetic run in fifty ended in another state."}, "notes": ["A learned potential took the relaxation's first steps, and DFT finished it. No distortion of lower symmetry was looked for, except any that an order of spins or orbitals brings, so the crystal may be unstable against one.", "The values with spin–orbit coupling rest on a further run, with no atom moved. All the others leave it out. In our tests on six compounds, our DFT code and VASP differed by 0.01 eV per atom on average in the coupling's effect on the formation energy.", "The hull is built from a list of measured and predicted phases of these elements, in the same method. Most of those were relaxed by a learned potential and then loosely by DFT, which in a few left the potential's cell as it was.", "Without spin–orbit coupling, which lowers free atoms of Tl, Pb, Bi and Po, the cohesive energy is too high.", "The states at the Fermi level are averaged over about 0.1 eV.", "A label such as Mg1 counts that element's sites, in the structure's order.", "The formation energy is relative to hcp Mg and rhombohedral Bi."], "values": {"formation_energy_eV_per_atom": -0.04, "energy_above_hull_meV_per_atom": 61, "cohesive_energy_eV_per_atom": 1.82, "band_gap_eV": 0.0, "states_at_fermi_level_per_eV_per_atom": 0.37, "unenhanced_sommerfeld_coefficient_mJ_per_K2_per_mol_of_atoms": 0.86, "density_g_per_cm3": 3.36, "volume_Å3_per_atom": 23.41, "magnetic_order": "none", "formation_energy_with_spin_orbit_eV_per_atom": -0.03, "band_gap_with_spin_orbit_eV": 0.0, "states_at_fermi_level_with_spin_orbit_per_eV_per_atom": 0.4, "dimensions_of_bonding": 3, "is_polar": false, "nearest_neighbours_Å": {"Mg–Bi": 3.21, "Mg–Mg": 3.21}, "neighbours": {"Mg1": "12 Mg at 3.21 Å [cuboctahedron]", "Mg2": "10 Mg at 3.21 Å and 2 Bi at 3.21 Å [cuboctahedron]", "Bi": "12 Mg at 3.21 Å [cuboctahedron]"}, "lowest_mixture_of_other_formulas": [{"formula": "Mg", "share_of_atoms": 0.688}, {"formula": "Mg3Bi2", "space_group": "Ia-3", "share_of_atoms": 0.312, "formation_energy_eV_per_atom": -0.324, "structure_is_from": "the Materials Project"}], "energy_above_that_mixture_meV_per_atom": 61}, "structure": {"cell": {"a": 9.082}, "sites": [["Mg", "4a", 0, 0, 0], ["Mg", "24d", 0, 0.25, 0.25], ["Bi", "4b", 0.5, 0.5, 0.5]], "relaxed_in": "r²SCAN", "before_relaxation": {"source": "a calculated one from the Alexandria database", "space_group": "Fm-3m", "cell": {"a": 9.139}, "sites": [["Mg", "4a", 0, 0, 0], ["Mg", "24d", 0, 0.25, 0.25], ["Bi", "4b", 0.5, 0.5, 0.5]]}}, "notes_on_the_results": {"notes": ["Another structure of this formula, one from the Materials Project in space group P-6m2, lies 6 meV per atom above the crystal.", "No moments survive from a start with parallel spins."]}, "run_times": {"relaxation_and_ground_state": ["The learned potential PET-MAD, first guess at the structure, which DFT may not use (8 atoms): 14 s on 4 vCPUs (AMD EPYC).", "Our DFT code, r²SCAN single point, 4 runs (8 atoms): from 6 s (6×6×6 k-mesh, light settings) to 10 s (8×8×8 k-mesh) on 4 vCPUs (AMD EPYC), summing to 32 s.", "Our DFT code, r²SCAN relaxation (8 atoms, 6×6×6 k-mesh, 4 steps): 10 s on 4 vCPUs (AMD EPYC).", "Our DFT code, r²SCAN single point with band energies (8 atoms, 6×6×6 k-mesh, bands at 51 k-points): 9 s on 4 vCPUs (AMD EPYC).", "Our DFT code, r²SCAN single point with density of states (8 atoms, 5×5×5 k-mesh, 10×10×10 k-mesh for the density of states): 10 s on 4 vCPUs (AMD EPYC).", "Our DFT code, r²SCAN+SOC single point with density of states (8 atoms, 5×5×5 k-mesh, 10×10×10 k-mesh for the density of states): 8 s on 16 vCPUs (AMD EPYC).", "Together these used 7.1 vCPU-minutes."]}}